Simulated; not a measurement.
{"formula": "KTlTeO3", "space_group": "P-3", "property": "orbital make-up of the electronic states", "method": {"name": "r²SCAN, with Löwdin's projections of the states", "program": "our DFT code", "known_error": "In our tests on 61 crystals, our DFT code and VASP agreed within 0.05 eV on a centre and 1 point on a share nine times in ten, but another choice of orbitals often changes a share by 10 to 60% of itself, and typically moves a centre by 0.1 eV, or by 0.3 for an early metal's d and 0.7 for a metal's p."}, "notes": ["Our DFT code projects the states on free atoms' orbitals, made orthogonal by Löwdin's method, and our own script averages over energy, so counts and shares are approximate.", "A shell's centre is the mean energy of the middle 80% of its filled states, over all its element's atoms, and its marks are the means around their 10% and 90% points. Its count includes its share of the bonds, so a formally empty shell has one too.", "What a shell has below the lowest energy that is counted, as in the 2s bands of N, O and F, is left out, so its count can be short.", "Energies are from the valence-band top, and states are counted down to −12 eV, or −17 for K 3p, Tl 6s and Te 5s. A shell may have gaps between its marks, so its centre is a mean and needn't be a level. Weight in a distant band can pull a mark far out, and the centre too.", "The shares of the highest filled and the lowest empty state are means over any states that are degenerate with them. Those within 0.3 eV can differ, since a flatter band nearby can outweigh that state.", "The rest of the states lies in shells that aren't named, such as most elements' outer s, or in no orbital, as between the atoms. Most metals' empty p shells aren't projected on, so their neighbours' counts and shares take in part of that weight.", "These states are calculated without spin–orbit coupling, which would split Te 5p and Tl 6p.", "The remaining notes are on the crystal's structure and ground state.", "The gap in r²SCAN is typically 20 to 30% too narrow, by our tests."], "structure": {"cell": {"a": 6.31, "c": 7.227}, "sites": [["K", "1a", 0, 0, 0], ["K", "1b", 0, 0, 0.5], ["Tl", "2d", "1/3", "2/3", 0.1295], ["Te", "2d", "1/3", "2/3", 0.6425], ["O", "6g", 0.1156, 0.3739, 0.7588]], "relaxed_in": "r²SCAN", "starting_structure": "a calculated one, made by putting other elements into a structure from the Materials Project or the Crystallography Open Database and relaxing it with the learned potential PET-OMat"}, "values": {"filled_shells": {"K 3p": {"electrons_per_atom": 6.0, "centre_eV": -12.14, "lower_mark_eV": -12.3, "upper_mark_eV": -11.9}, "Tl 6s": {"electrons_per_atom": 1.9, "centre_eV": -3.59, "lower_mark_eV": -5.2, "upper_mark_eV": -0.6}, "Tl 6p": {"electrons_per_atom": 0.6, "centre_eV": -2.52, "lower_mark_eV": -5.1, "upper_mark_eV": -1.0}, "Te 5s": {"electrons_per_atom": 1.2, "centre_eV": -8.67, "lower_mark_eV": -9.5, "upper_mark_eV": -2.0}, "Te 5p": {"electrons_per_atom": 2.1, "centre_eV": -4.2, "lower_mark_eV": -5.7, "upper_mark_eV": -1.8}, "O 2p": {"electrons_per_atom": 5.0, "centre_eV": -2.36, "lower_mark_eV": -5.0, "upper_mark_eV": -0.9}}, "shares_within_0.3_eV_of_the_valence_band_top_percent": {"O 2p": 66, "Tl 6s": 17, "Te 5p": 7, "Te 5s": 6, "Tl 6p": 1, "the rest": 3}, "shares_within_0.3_eV_of_the_conduction_band_bottom_percent": {"Tl 6p": 29, "Te 5p": 26, "O 2p": 18, "Tl 6s": 1, "the rest": 26}, "shares_of_the_highest_filled_state_percent": {"O 2p": 67, "Tl 6s": 15, "Te 5p": 9, "Te 5s": 7, "the rest": 3}, "shares_of_the_lowest_empty_state_percent": {"Te 5p": 26, "Tl 6p": 26, "O 2p": 21, "the rest": 27}}, "ground_state": {"method": "r²SCAN", "program": "our DFT code", "energy_above_hull_meV_per_atom": 26, "magnetic_order": "none"}, "notes_on_the_results": {"notes": ["The highest energy at which K 3p holds most of the states is −11.87 eV, and the next band begins 1.55 eV above that."]}, "run_times": {"this_property": ["Our DFT code, r²SCAN single point with density of states (12 atoms, 100 k-points, 800-point k-mesh for the density of states): 21 s on 16 vCPUs (Intel Xeon)."]}}